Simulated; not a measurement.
{"material": "Al8Mo3", "structure_type": "space group C2/m", "space_group": "C2/m (12)", "method": "Plane-wave PAW DFT, on a perfect, fully ordered crystal. r²SCAN, PBEsol and RPBE each relaxed it at 0 K within its space group, and searched its primitive cell for a lower electronic or magnetic state. Each keeps its own lattice. The main method is r²SCAN, whose lattice and moments any further method takes, with no such search. Spin–orbit coupling is left out unless it's named. Each film or square line is a flawless single crystal at 295 K, with the bulk's bands, and with walls that are assumed to scatter every electron diffusely. Grain boundaries, liners, surface states and confinement are left out, so the narrowest widths only show that model's limit. It's solved in the relaxation-time approximation, in which each state takes the transport time of the nearest patch of the Fermi surface in the bulk's full Boltzmann solution for scattering by phonons. A mean is over 192 evenly spread orientations, as for long grains in series.", "lab_check": "This model passed its lab check on elemental metals' films. With diffuse faces the main method differed from 16 measured rises in resistivity of thin single-crystal films, of 6 elemental metals and nearly all from one laboratory, by 39% on average (12 too low), where our limit for passing is 50%, and gave about half of the one magnet's. It differed from 12 less certain values by a factor of 1.5 on average. An earlier study of this model missed a stricter limit on more films. Lines are unchecked. No compound has a firm check.", "conventional_cell_by_method": {"r²SCAN": {"a_A": 9.175, "b_A": 3.6323, "c_A": 10.0286, "beta_deg": 100.9}, "PBEsol": {"a_A": 9.1635, "b_A": 3.6245, "c_A": 10.0059, "beta_deg": 100.85}, "RPBE": {"a_A": 9.2799, "b_A": 3.6765, "c_A": 10.1433, "beta_deg": 100.78}}, "primitive_cell_in_r²SCAN": {"vectors_A": [[4.5875, -1.8162, 0.0], [4.5875, 1.8162, 0.0], [-1.8962, 0.0, 9.8477]], "fractional_sites": [["Al", 0.2723, 0.2723, 0.9098], ["Al", 0.7277, 0.7277, 0.0902], ["Al", 0.4605, 0.4605, 0.1795], ["Al", 0.5395, 0.5395, 0.8205], ["Al", 0.1865, 0.1865, 0.2777], ["Al", 0.8135, 0.8135, 0.7223], ["Al", 0.3681, 0.3681, 0.5418], ["Al", 0.6319, 0.6319, 0.4582], ["Mo", 0.0, 0.0, 0.0], ["Mo", 0.0947, 0.0947, 0.6595], ["Mo", 0.9053, 0.9053, 0.3405]]}, "doubts": ["Some of these results are doubtful; see the notes after them."], "largest_difference_from_a_fuller_solution_on_the_Cartesian_axes_at_5_to_20_nm_percent": {"r²SCAN": 1.4, "PBEsol": 1.2, "RPBE": 1.0, "r²SCAN with spin–orbit coupling": 1.4}, "widths_nm": [2, 3, 4, 5, 7, 10, 15, 20, 30, 50], "mean_resistivity_uohm_cm": {"r²SCAN": {"bulk": 239.0, "film": [1360.0, 1050.0, 888.0, 782.0, 653.0, 547.0, 457.0, 408.0, 355.0, 309.0], "line": [2870.0, 2050.0, 1640.0, 1380.0, 1080.0, 853.0, 664.0, 566.0, 462.0, 374.0]}, "PBEsol": {"bulk": 228.0, "film": [1130.0, 877.0, 742.0, 656.0, 552.0, 467.0, 395.0, 356.0, 315.0, 280.0], "line": [2310.0, 1660.0, 1330.0, 1120.0, 887.0, 703.0, 554.0, 477.0, 396.0, 328.0]}, "RPBE": {"bulk": 258.0, "film": [1360.0, 1060.0, 892.0, 788.0, 660.0, 556.0, 468.0, 420.0, 369.0, 324.0], "line": [2810.0, 2020.0, 1610.0, 1370.0, 1080.0, 850.0, 667.0, 571.0, 470.0, 386.0]}, "r²SCAN with spin–orbit coupling": {"bulk": 238.0, "film": [1370.0, 1060.0, 893.0, 786.0, 655.0, 549.0, 458.0, 409.0, 355.0, 309.0], "line": [2880.0, 2060.0, 1650.0, 1390.0, 1090.0, 857.0, 667.0, 568.0, 463.0, 374.0]}}, "least_and_most_of_the_orientations_tried_in_r²SCAN_uohm_cm": {"film": {"5 nm": [438.0, 1430.0], "10 nm": [307.0, 996.0], "20 nm": [229.0, 724.0]}, "line": {"5 nm": [826.0, 2150.0], "10 nm": [496.0, 1350.0], "20 nm": [321.0, 907.0]}}, "by_top_face_in_r²SCAN_uohm_cm": {"(001), with the current along [010]": {"film": {"5 nm": 1260.0, "10 nm": 874.0, "20 nm": 643.0}, "line": {"5 nm": 2140.0, "10 nm": 1350.0, "20 nm": 907.0}}, "(001), with the current at right angles to [010]": {"film": {"5 nm": 633.0, "10 nm": 438.0, "20 nm": 323.0}, "line": {"5 nm": 995.0, "10 nm": 619.0, "20 nm": 414.0}}, "(100), with the current along [010]": {"film": {"5 nm": 1390.0, "10 nm": 962.0, "20 nm": 702.0}, "line": {"5 nm": 2140.0, "10 nm": 1350.0, "20 nm": 906.0}}, "(100), with the current at right angles to [010]": {"film": {"5 nm": 681.0, "10 nm": 465.0, "20 nm": 339.0}, "line": {"5 nm": 1030.0, "10 nm": 629.0, "20 nm": 418.0}}, "(010), with the current along [100]": {"film": {"5 nm": 490.0, "10 nm": 358.0, "20 nm": 278.0}, "line": {"5 nm": 995.0, "10 nm": 619.0, "20 nm": 414.0}}, "(010), with the current at right angles to [100]": {"film": {"5 nm": 438.0, "10 nm": 321.0, "20 nm": 251.0}, "line": {"5 nm": 977.0, "10 nm": 591.0, "20 nm": 388.0}}, "(110), with the current along [1-10]": {"film": {"5 nm": 548.0, "10 nm": 399.0, "20 nm": 311.0}, "line": {"5 nm": 1090.0, "10 nm": 682.0, "20 nm": 460.0}}, "(110), with the current at right angles to [1-10]": {"film": {"5 nm": 508.0, "10 nm": 357.0, "20 nm": 271.0}, "line": {"5 nm": 995.0, "10 nm": 603.0, "20 nm": 396.0}}, "(101), with the current along [010]": {"film": {"5 nm": 1430.0, "10 nm": 996.0, "20 nm": 724.0}, "line": {"5 nm": 2140.0, "10 nm": 1350.0, "20 nm": 902.0}}, "(101), with the current at right angles to [010]": {"film": {"5 nm": 751.0, "10 nm": 530.0, "20 nm": 395.0}, "line": {"5 nm": 1050.0, "10 nm": 679.0, "20 nm": 471.0}}, "(011), with the current along [100]": {"film": {"5 nm": 547.0, "10 nm": 386.0, "20 nm": 290.0}, "line": {"5 nm": 995.0, "10 nm": 619.0, "20 nm": 413.0}}, "(011), with the current at right angles to [100]": {"film": {"5 nm": 590.0, "10 nm": 415.0, "20 nm": 313.0}, "line": {"5 nm": 1150.0, "10 nm": 700.0, "20 nm": 461.0}}, "(111), with the current along [1-10]": {"film": {"5 nm": 508.0, "10 nm": 380.0, "20 nm": 304.0}, "line": {"5 nm": 1080.0, "10 nm": 680.0, "20 nm": 459.0}}, "(111), with the current at right angles to [1-10]": {"film": {"5 nm": 583.0, "10 nm": 423.0, "20 nm": 328.0}, "line": {"5 nm": 1220.0, "10 nm": 742.0, "20 nm": 489.0}}}, "mean_resistivity_of_a_10_nm_line": {"range_across_methods_as_percent_of_their_mean": 19.0, "over_copper's_in_the_same_functional": {"r²SCAN": 105.0, "PBEsol": 87.6, "RPBE": 97.9, "r²SCAN with spin–orbit coupling": 106.0}}, "mean_resistivity_of_a_5_nm_line": {"range_across_methods_as_percent_of_their_mean": 20.0, "over_copper's_in_the_same_functional": {"r²SCAN": 95.2, "PBEsol": 78.3, "RPBE": 88.5, "r²SCAN with spin–orbit coupling": 95.8}}, "notes_on_the_results": {"doubts": ["It has a gap in HSE06, so it may be no metal. A hybrid's coarse mesh can open a false gap."]}, "run_times": ["r²SCAN relaxation of the crystal, with a search for lower electronic states, in the DFT code (11 atoms): 291 s on 16 vCPUs (AMD EPYC).", "PBEsol relaxation of the crystal, with a search for lower electronic states, in the DFT code (11 atoms): 185 s on 32 vCPUs (AMD EPYC).", "RPBE relaxation of the crystal, with a search for lower electronic states, in the DFT code (11 atoms): 199 s on 32 vCPUs (Intel Xeon).", "r²SCAN phonons and phonon-limited resistivity, in the DFT code, in which at least one calculation stopped for want of memory: 6,280 s on 32 vCPUs (AMD EPYC).", "r²SCAN phonons and phonon-limited resistivity, in the DFT code (11 atoms): 430 s on one H200.", "PBEsol phonons and phonon-limited resistivity, in the DFT code, in which at least one calculation stopped for want of memory: 17,694 s on 32 vCPUs (AMD EPYC).", "PBEsol phonons and phonon-limited resistivity, in the DFT code (11 atoms): 522 s on one H200.", "RPBE phonons and phonon-limited resistivity, in the DFT code, in which at least one calculation stopped for want of memory: 4,033 s on 32 vCPUs (AMD EPYC).", "RPBE phonons and phonon-limited resistivity, in the DFT code (11 atoms): 312 s on one H200.", "r²SCAN with spin–orbit coupling phonons and phonon-limited resistivity, in the DFT code, in which at least one calculation stopped for want of memory: 17,708 s on 32 vCPUs (AMD EPYC).", "r²SCAN with spin–orbit coupling phonons and phonon-limited resistivity, in the DFT code (11 atoms): 2,044 s on one H200."]}